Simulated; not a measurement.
{"formula": "SrPtGeO5", "space_group": "C2/c", "property": "Bader charges", "method": {"name": "r²SCAN, with Bader's analysis of the density", "program": "our DFT code", "known_error": "In our tests on over 100 crystals, our DFT code's and VASP's mean charges of an element differed by 0.01 e in the median, and by about 0.3 e at most, in perchlorates, where our DFT code's match a calculation with all the electrons."}, "notes": ["Sites are numbered by element in the order of the structure's list, and are given only where an element's atoms differ by 0.05 e or more.", "A Bader charge is not an oxidation state: in a salt it's usually smaller, and in an alloy it also counts how the atoms share the space.", "Our own script averages the atoms' charges, and gives any maximum of the density on a bond between two like atoms of a non-metal or metalloid to those atoms.", "The values leave out spin–orbit coupling."], "caution": "The crystal's structure or ground state is in some doubt; see the notes after the results.", "structure": {"cell": {"a": 6.787, "b": 9.234, "c": 7.28, "beta": 115.48}, "sites": [["Sr", "4e", 0, 0.3403, 0.25], ["Pt", "4a", 0, 0, 0], ["Ge", "4e", 0, 0.6944, 0.25], ["O", "4e", 0, 0.085, 0.25], ["O", "8f", 0.1033, 0.2029, 0.6077], ["O", "8f", 0.1911, 0.4263, 0.9293]], "relaxed_in": "r²SCAN", "starting_structure": "a calculated one from the Alexandria database"}, "values": {"mean_charges_e": {"Sr": 1.66, "Pt": 1.68, "Ge": 2.42, "O": -1.15}, "charges_of_unlike_sites_e": {"O1": -1.01, "O2": -1.19, "O3": -1.19}, "mean_basin_volumes_Å3": {"Sr": 16.1, "Pt": 12.7, "Ge": 8.0, "O": 13.2}}, "ground_state": {"method": "r²SCAN", "program": "our DFT code", "energy_above_hull_meV_per_atom": 34, "magnetic_order": "none"}, "notes_on_the_results": {"notes": ["The remaining notes are on the crystal's structure and ground state.", "In our tests on compounds of Rh, Ir, Pd, Pt or Au with oxygen or a halogen, so narrow a gap in r²SCAN was typically 45 to 65% narrower than HSE06's, which may itself be too wide."]}, "run_times": {"this_property": ["Our DFT code, r²SCAN single point with Bader charges (16 atoms, 175 k-points): 32 s on 4 vCPUs (AMD EPYC)."]}}